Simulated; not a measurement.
{"formula": "Sc2Pd3In", "space_group": "P-3m1", "property": "electric field gradients and quadrupole couplings", "method": {"name": "r²SCAN", "program": "our DFT code", "known_error": "In our tests on 74 crystals, 83 quadrupole couplings of various elements lay typically 10% from the measured ones, and within 25% four times in five, though small ones can be far off."}, "notes": ["The gradients are for atoms at rest. Vzz is the tensor's principal value of largest size. A coupling is the size of eQVzz/h, for the isotope's tabulated quadrupole moment Q (Stone, IAEA, INDC(NDS)-0833, 2021). A site's number counts its element's sites in the structure's order.", "Spin–orbit coupling is left out, which can move the gradients at and beside In. In our tests it moved some heavy elements' by next to nothing, and Bi's in Bi₂Se₃ by over half."], "caution": "Some of these results are doubtful; see the notes after them.", "structure": {"cell": {"a": 4.634, "c": 11.346}, "sites": [["Sc", "1a", 0, 0, 0], ["Sc", "1b", 0, 0, 0.5], ["Sc", "2d", "1/3", "2/3", 0.1738], ["Pd", "2c", 0, 0, 0.246], ["Pd", "2d", "1/3", "2/3", 0.4222], ["Pd", "2d", "1/3", "2/3", 0.9231], ["In", "2d", "1/3", "2/3", 0.6688]], "relaxed_in": "r²SCAN", "starting_structure": "a calculated one from the Alexandria database"}, "values": {"sites": {"Sc1": {"Vzz_1e21_V_per_m2": 0.39, "asymmetry": 0.0, "isotope": "45Sc", "quadrupole_coupling_size_MHz": 2.09, "highest_NQR_line_MHz": 0.447}, "Sc2": {"Vzz_1e21_V_per_m2": 1.67, "asymmetry": 0.0, "isotope": "45Sc", "quadrupole_coupling_size_MHz": 8.88, "highest_NQR_line_MHz": 1.9}, "Sc3": {"Vzz_1e21_V_per_m2": -0.5, "asymmetry": 0.0, "isotope": "45Sc", "quadrupole_coupling_size_MHz": 2.63, "highest_NQR_line_MHz": 0.565}, "Pd1": {"Vzz_1e21_V_per_m2": 3.95, "asymmetry": 0.0, "isotope": "105Pd", "quadrupole_coupling_size_MHz": 63.1, "highest_NQR_line_MHz": 18.9}, "Pd2": {"Vzz_1e21_V_per_m2": 0.53, "asymmetry": 0.0, "isotope": "105Pd", "quadrupole_coupling_size_MHz": 8.43, "highest_NQR_line_MHz": 2.53}, "Pd3": {"Vzz_1e21_V_per_m2": -2.67, "asymmetry": 0.0, "isotope": "105Pd", "quadrupole_coupling_size_MHz": 42.6, "highest_NQR_line_MHz": 12.8}, "In": {"Vzz_1e21_V_per_m2": -0.4, "asymmetry": 0.0, "Vzz_axis": "along c (towards a neighbouring Pd)", "isotope": "115In", "quadrupole_coupling_size_MHz": 7.44, "highest_NQR_line_MHz": 1.24}}}, "ground_state": {"method": "r²SCAN", "program": "our DFT code", "energy_above_hull_meV_per_atom": 3, "magnetic_order": "none"}, "notes_on_the_results": {"notes": ["At In, a coarser mesh of k-points changes the gradient by 14%.", "By Löwdin's projections, In's p orbital along the axis of Vzz holds 0.88 electrons, and the two across it 0.88 each on average. These counts move charge from anions to cations, so they compare only between sites with like neighbours, and to about 0.03 electron. In our tests an imbalance of under 0.2 electron followed the gradient poorly.", "The gradient at Pd1, Pd2 and Pd3 is what is left of large parts that cancel. In our repeats of gradients over 0.3 × 10²¹ V/m² that passed our other checks, our DFT code's and VASP's sizes differed by over a quarter at 3 of 36 sites of Pd and 12 of 55 of Pt.", "At Sc1, Sc2, Sc3, Pd1, Pd2 and Pd3, a coarser mesh of k-points may change the gradient by up to a quarter, or by 0.04 × 10²¹ V/m² where it is small."]}, "run_times": {"this_property": ["Our DFT code, r²SCAN single point with electric field gradients (12 atoms, 1,125 k-points): 13 s on 16 vCPUs (AMD EPYC).", "Our DFT code, r²SCAN single point with electric field gradients (12 atoms, 540 k-points): 28 s on 4 vCPUs (AMD EPYC).", "Our DFT code, r²SCAN single point (12 atoms, 540 k-points): 37 s on 4 vCPUs (AMD EPYC).", "Together these used 7.8 vCPU-minutes."]}}